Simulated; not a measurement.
{"formula": "YNi6Ga6", "space_group": "Immm", "property": "magnetic ground state among collinear orders", "method": {"name": "r²SCAN", "program": "dft", "known_error": "On metals of V to Ni other than oxides and halides in our tests, it told rightly whether a magnet has a net moment or is an antiferromagnet in 82 of 96, made strong magnets' net moments 14% too large on average, and gave moments to 13 of 22 that have no magnetic order. Its competing phases and elements may have used any of our builds. Put on one zero, their energies agreed within 0.13 meV per atom in nine of ten, but about one magnetic run in fifty ended in another state."}, "notes": ["The moments are spins alone, and a site's is that within a sphere whose radius is about 0.4 of its atom's shortest bond.", "A label such as Ni1 counts that element's sites, in the structure's order.", "The polarisation is averaged over about 0.1 eV."], "caution": "Some of these results are doubtful; see the notes after them.", "values": {"magnetic_order": "ferromagnetic", "kind_of_order_is_decided_in_this_method": false, "net_moment_μB_per_formula_unit": 0.4, "magnetisation_T": 0.026, "site_moments_μB": {"Ni1": 0.08, "Ni2": 0.07}, "spin_polarisation_at_fermi_level_percent": 14, "list_of_orders": [{"order": "parallel spins", "energy_meV_per_magnetic_atom": -0.6}, {"order": "no moments", "energy_meV_per_magnetic_atom": 0}]}, "structure": {"cell": {"a": 4.968, "b": 8.181, "c": 8.576}, "sites": [["Y", "2a", 0, 0, 0], ["Ni", "4h", 0, 0.2625, 0.5], ["Ni", "8k", 0.25, 0.25, 0.25], ["Ga", "4g", 0, 0.3436, 0], ["Ga", "4i", 0, 0, 0.3462], ["Ga", "4j", 0.5, 0, 0.1883]], "relaxed_in": "r²SCAN", "starting_structure": "a calculated one from the Open Quantum Materials Database"}, "ground_state": {"method": "r²SCAN", "program": "dft", "energy_above_hull_meV_per_atom": 8}, "notes_on_the_results": {"notes": ["By their coarse meshes of k-points, the list's energies can be several meV off.", "The magnetic order is undecided, since the lowest states are too close to rank with confidence. One of them has no moments, and the values are for another. DFT often gives a metal weak moments that the real one lacks, so this one's may not be real.", "No state is clearly lower than this one, of those found from eight collinear starts. The list's distances and energies, per Ni, are from rougher runs with fewer k-points, on the structure relaxed from parallel spins. With the two compared states relaxed and with the full k-points, the best other state lies 0.1 meV per Ni higher. One rougher run, whose opposed spins are slight within the atomic spheres, ended 0.8 meV per Ni below parallel spins, and isn't counted among the other states."]}}